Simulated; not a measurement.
{"formula": "SrZn2F6", "space_group": "C2/m", "property": "phonon spectrum", "method": {"name": "harmonic phonons by finite displacements in r²SCAN", "program": "Our DFT code for the forces and phonopy 4.13 for the interpolation, with our own scripts for the force constants and sums", "known_error": "In our tests of r²SCAN, 11 of 136 crystals with a measured structure had an imaginary mode, and in 7 crystals whose lowest mode was at 20i to 73i cm⁻¹, VASP's lay within 9 cm⁻¹ of it."}, "notes": ["The force constants are from frozen waves at 6 distinct wavevectors, on a superlattice that is at least 8 Å across.", "The LO–TO splitting is from Born charges and ε∞ found by perturbation theory in our DFT code with r²SCAN.", "The optical frequencies at Γ are without the shift of the longitudinal modes.", "The zone's boundary is listed only where a wave doubles the cell.", "The dispersion's lines are in the reciprocal axes of the conventional cell, and run from Γ up to the wave that doubles the primitive cell. A point with * is interpolated, which is least sure for the lowest branches, and can make a real mode imaginary. At ζ = 0 the longitudinal modes have their shift for that direction. On a superlattice under 10 Å across, a low mode with * can be off by half or more, as one was in our test of HfVGe.", "A negative frequency is an imaginary one.", "Wavevectors q are in the reciprocal axes of the conventional cell.", "The remaining notes are on the crystal's structure and ground state.", "The gap of a halide in r²SCAN is typically 25 to 35% too narrow, by our tests."], "caution": "Some of these results are doubtful; see the notes after them.", "values": {"has_imaginary_modes": true, "most_imaginary_frequency_cm-1": -26, "most_imaginary_at": "q = (1/2, 1/2, 0)", "highest_frequency_cm-1": 486, "optical_frequencies_at_gamma_cm-1": [76, 97, 100, 109, 131, 151, 153, 155, 168, 207, 231, 232, 245, 254, 270, 270, 338, 340, 358, 376, 415, 429, 430, 468], "highest_longitudinal_frequency_at_gamma_cm-1": 486, "frequencies_at_zone_boundary_cm-1": {"q = (1/2, 1/2, 0)": [-26, 62, 89, 92, 107, 120, 131, 156, 168, 180, 180, 198, 210, 212, 232, 235, 260, 278, 296, 308, 333, 356, 380, 396, 443, 473, 477], "q = (1/2, 1/2, 1/2)": [-18, 81, 94, 108, 118, 122, 128, 142, 163, 167, 177, 198, 211, 216, 234, 240, 262, 284, 298, 301, 321, 377, 388, 390, 431, 471, 482], "q = (1, 0, 1/2)": [35, 43, 63, 99, 104, 107, 109, 114, 147, 160, 161, 167, 192, 193, 260, 267, 271, 287, 293, 344, 350, 357, 411, 430, 434, 450, 450], "q = (1, 0, 0)": [37, 51, 73, 75, 90, 103, 111, 119, 145, 158, 162, 185, 189, 230, 243, 257, 262, 276, 299, 327, 344, 357, 384, 430, 447, 452, 476], "q = (0, 0, 1/2)": [59, 68, 69, 73, 86, 99, 118, 136, 146, 152, 162, 182, 190, 224, 240, 240, 253, 265, 274, 338, 359, 367, 412, 421, 428, 474, 480]}, "dispersion_cm-1": {"(ζ, 0, 0)": {"ζ = 0": [0, 0, 0, 86, 97, 100, 109, 131, 151, 153, 155, 194, 207, 232, 245, 254, 265, 270, 270, 338, 340, 358, 414, 429, 430, 468, 474], "ζ = 1/2*": [33, 44, 73, 86, 88, 104, 106, 124, 140, 154, 156, 175, 214, 219, 239, 254, 264, 274, 293, 329, 345, 358, 403, 429, 435, 462, 476], "ζ = 1": [37, 51, 73, 75, 90, 103, 111, 119, 145, 158, 162, 185, 189, 230, 243, 257, 262, 276, 299, 327, 344, 357, 384, 430, 447, 452, 476]}, "(0, ζ, 0)": {"ζ = 0": [0, 0, 0, 76, 98, 100, 109, 131, 153, 155, 168, 170, 207, 231, 232, 245, 254, 270, 329, 338, 340, 376, 415, 429, 430, 454, 468], "ζ = 1/2*": [-16, 63, 89, 102, 106, 107, 137, 142, 172, 182, 185, 191, 214, 222, 234, 234, 256, 289, 293, 300, 338, 356, 377, 391, 445, 470, 480], "ζ = 1": [37, 51, 73, 75, 90, 103, 111, 119, 145, 158, 162, 185, 189, 230, 243, 257, 262, 276, 299, 327, 344, 357, 384, 430, 447, 452, 476]}, "(0, 0, ζ)": {"ζ = 0": [0, 0, 0, 97, 100, 107, 109, 131, 151, 155, 162, 179, 207, 231, 232, 245, 254, 270, 270, 338, 357, 358, 407, 429, 430, 468, 485], "ζ = 1/4*": [34, 36, 58, 87, 99, 100, 114, 134, 151, 151, 158, 181, 201, 230, 236, 240, 254, 266, 273, 338, 359, 362, 409, 426, 429, 470, 483], "ζ = 1/2": [59, 68, 69, 73, 86, 99, 118, 136, 146, 152, 162, 182, 190, 224, 240, 240, 253, 265, 274, 338, 359, 367, 412, 421, 428, 474, 480]}}, "density_of_states": {"bin_width_cm-1": 25, "percent_of_modes": [1, 3, 4, 7, 10, 6, 8, 7, 7, 6, 5, 6, 3, 3, 4, 5, 2, 4, 5, 3], "percent_imaginary": 0.7}, "mean_frequency_cm-1": null, "zero_point_energy_meV_per_atom": null, "vibrational_entropy_J_per_K_mol_atoms": null, "isochoric_heat_capacity_J_per_K_mol_atoms": null}, "structure": {"cell": {"a": 10.188, "b": 4.01, "c": 7.389, "beta": 119.24}, "sites": [["Sr", "2a", 0, 0, 0], ["Zn", "4i", 0.1731, 0, 0.5931], ["F", "4i", 0.0175, 0, 0.6844], ["F", "4i", 0.2855, 0, 0.4154], ["F", "4i", 0.3422, 0, 0.877]], "relaxed_in": "r²SCAN", "starting_structure": "a calculated one from the Alexandria database"}, "ground_state": {"method": "r²SCAN", "program": "our DFT code", "energy_above_hull_meV_per_atom": 28, "magnetic_order": "none"}, "notes_on_the_results": {"notes": ["There are imaginary modes at 2 of the 6 wavevectors that were calculated. The lowest calculated mode is 26i cm⁻¹ at q = (1/2, 1/2, 0). It has 53% of its kinetic energy on Sr and 44% on F. So the crystal would distort at 0 K, unless zero-point motion prevents it. Heat can make such a structure stable, which harmonic phonons can't show.", "The sums over the modes don't count as values, since they need every mode to be real. With every imaginary mode, which is 0.7% of all, taken as a real one of the same size, the sums over the zone give a mean frequency of 235 cm⁻¹, a zero-point energy of 43.8 meV per atom, and at 298 K an entropy of 28.1 and a heat capacity of 21.9 J/(K·mol of atoms).", "The remaining notes are on the crystal's structure and ground state.", "Another structure of this formula, one from Alexandria in space group P-31m, lies 16 meV per atom below the crystal."]}, "run_times": {"this_property": ["Our DFT code, r²SCAN single point, 81 runs: from 10 s (9 atoms, 96 k-points) to 22 s (18 atoms, 48 k-points) on 4 vCPUs (AMD EPYC), summing to 24 min.", "Our DFT code, r²SCAN DFPT permittivity and Born charges with their ground state (9 atoms, 72 k-points, further k-points of its own for the field's response): 9 s on 16 vCPUs (AMD EPYC).", "phonopy, phonon spectrum and thermal properties from given force constants (9 atoms): 3 s on 4 vCPUs (AMD EPYC).", "phonopy, phonon density of states from given force constants (9 atoms): 2 s on 4 vCPUs (AMD EPYC).", "phonopy, phonon dispersion from given force constants (9 atoms): 1 s on 4 vCPUs (AMD EPYC).", "Together these used 99 vCPU-minutes."]}}